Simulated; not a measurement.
{"formula": "Rb3BiV2O8", "space_group": "P-3m1", "property": "effective masses", "method": {"name": "r²SCAN without spin–orbit coupling or phonons, as the bare bands' conductivity masses, averaged over each edge's carriers at 300 K", "program": "The DFT code and BoltzTraP2 26.3.1"}, "notes": ["A carrier's mass is the harmonic mean over directions.", "The distance to the next band is the least at one k-point, among the states within 0.1 eV of the edge.", "Spin–orbit coupling on its heavy atoms can change the masses markedly.", "Values are capped at 50 mₑ. A heavier mass is only rough, and the interpolation's noise can make it far too light.", "The remaining notes are on the crystal's structure and ground state.", "With spin–orbit coupling a gap in r²SCAN is usually too narrow, so it needn't be nearer the real one than the gap without."], "caution": "Some of these results are doubtful; see the notes after them.", "values": {"electron_mass_mₑ": 4.0, "electron_masses_by_direction_mₑ": {"in the ab plane": 3.1, "along c": 11}, "electron_density_of_states_mass_mₑ": 9.3, "effective_density_of_conduction_states_at_300_K_per_cm3": 7.1e+20, "conduction_bottom_at": "L", "distance_to_the_next_conduction_band_eV": 0.0, "hole_mass_mₑ": 12, "hole_masses_by_direction_mₑ": {"in the ab plane": 8.0, "along c": "over 50"}, "hole_density_of_states_mass_mₑ": 12, "effective_density_of_valence_states_at_300_K_per_cm3": 1e+21, "valence_top_at": "H", "distance_to_the_next_valence_band_eV": 0.12}, "structure": {"cell": {"a": 6.068, "c": 7.873}, "sites": [["Rb", "1a", 0, 0, 0], ["Rb", "2d", "1/3", "2/3", 0.3076], ["Bi", "1b", 0, 0, 0.5], ["V", "2d", "1/3", "2/3", 0.7531], ["O", "2d", "1/3", "2/3", 0.9621], ["O", "6i", 0.1776, 0.8224, 0.6782]], "relaxed_in": "r²SCAN", "starting_structure": "a calculated one, made by putting other elements into a structure from the Materials Project or the Crystallography Open Database and relaxing it with the learned potential PET-OMat"}, "ground_state": {"method": "r²SCAN", "program": "dft", "energy_above_hull_meV_per_atom": 0, "magnetic_order": "none"}, "notes_on_the_results": {"notes": ["Holes, whose edge lies at H: 8.04 mₑ in the ab plane and 140 along c, with a harmonic mean of 11.7. Their density-of-states mass, with all bands and valleys, is 11.7 mₑ. At the edge's own wavevector, the next band lies 0.43 eV lower. Among the states within 0.1 eV of the edge, that vertical distance falls to about 0.12 eV.", "With spin–orbit coupling the conduction bottom is at H, so the electrons' masses may differ from these.", "The remaining notes are on the crystal's structure and ground state.", "Without spin–orbit coupling, a wide gap in r²SCAN of an oxide of Bi is typically within about 10% of the measured edge of absorption."], "on_the_method": {"known_error": "We have no test on bands as narrow as its electrons' and holes', whose masses depend strongly on the functional, and whose real carriers often hop as small polarons."}}, "run_times": {"this_property": ["r²SCAN single point with band energies (14 atoms, 36 k-points, bands at 38 k-points): 19 s on 4 vCPUs (Intel Xeon).", "r²SCAN single point with band energies, 4 runs (14 atoms, 36 k-points): from 12 s (bands at 223 k-points) to 27 s (bands at 320 k-points) on 16 vCPUs (Intel Xeon), summing to 72 s.", "BoltzTraP2, band interpolation and Boltzmann transport (14 atoms, 9 bands, 408 irreducible k-points): 7 s on 4 vCPUs (Intel Xeon).", "Together these used 21 vCPU-minutes."]}}